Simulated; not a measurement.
{"formula": "Rh5GaAl2", "space_group": "Pbam", "property": "electric field gradients and quadrupole couplings", "method": {"name": "r²SCAN", "program": "dft", "known_error": "In our tests on 74 crystals, 83 quadrupole couplings of various elements lay typically 10% from the measured ones, and within 25% four times in five, though small ones can be far off."}, "notes": ["The gradients are for atoms at rest. Vzz is the tensor's principal value of largest size. A coupling is the size of eQVzz/h, for the isotope's tabulated quadrupole moment Q (Stone, IAEA, INDC(NDS)-0833, 2021). A site's number counts its element's sites in the structure's order."], "caution": "Some of these results are doubtful; see the notes after them.", "structure": {"cell": {"a": 5.233, "b": 10.07, "c": 4.116}, "sites": [["Rh", "2a", 0, 0, 0], ["Rh", "4g", 0.1388, 0.2677, 0], ["Rh", "4h", 0.1668, 0.6133, 0.5], ["Ga", "2c", 0, 0.5, 0], ["Al", "4h", 0.146, 0.8664, 0.5]], "relaxed_in": "r²SCAN", "starting_structure": "a calculated one from the Alexandria database"}, "values": {"sites": {"Rh1": {"Vzz_1e21_V_per_m2": 2.69, "asymmetry": 0.15}, "Rh2": {"Vzz_1e21_V_per_m2": 2.52, "asymmetry": 0.35}, "Rh3": {"Vzz_1e21_V_per_m2": 3.04, "asymmetry": 0.46}, "Ga": {"Vzz_1e21_V_per_m2": 3.15, "asymmetry": 0.44, "isotope": "69Ga", "quadrupole_coupling_size_MHz": 13.0, "highest_NQR_line_MHz": 6.72}, "Al": {"Vzz_1e21_V_per_m2": 1.27, "asymmetry": 0.04, "Vzz_axis": "at 51° to its shortest bond (to Rh)", "isotope": "27Al", "quadrupole_coupling_size_MHz": 4.51, "highest_NQR_line_MHz": 1.35}}}, "ground_state": {"method": "r²SCAN", "program": "dft", "energy_above_hull_meV_per_atom": 25, "magnetic_order": "none"}, "notes_on_the_results": {"notes": ["Among the atoms of Al, Vzz lies along 2 different directions.", "By Löwdin's projections, Al's p orbital along the axis of Vzz holds 0.68 electrons, and the two across it 0.73 each on average. These counts move charge from anions to cations, so they compare only between sites with like neighbours, and to about 0.03 electron. In our tests an imbalance of under 0.2 electron followed the gradient poorly.", "At Rh1, Rh2, Rh3 and Ga, a coarser mesh of k-points may change the gradient by up to a quarter, or by 0.04 × 10²¹ V/m² where it is small."]}, "run_times": {"this_property": ["r²SCAN single point with electric field gradients, 2 runs (16 atoms): 13 s (400 k-points) and 23 s (900 k-points) on 16 vCPUs (AMD EPYC).", "r²SCAN single point (16 atoms, 400 k-points): 17 s on 16 vCPUs (AMD EPYC).", "Together these used 14 vCPU-minutes."]}}